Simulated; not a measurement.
{"formula": "Ag2SnSe2S", "space_group": "Cmc2_1", "property": "second-order optical susceptibility", "method": {"name": "r²SCAN perturbation theory to third order, for the electrons at low frequency with the ions held, on the structure from r²SCAN+rVV10", "program": "The DFT code, with our own scripts for the figures over directions", "known_error": "The error of these figures isn't known, since our tests against measurement counted no such run."}, "notes": ["The response has local fields but no excitons, and keeps r²SCAN's own gap, which is about 0.3 eV on its k-mesh, though a mesh can miss the band edges.", "Where a cation has a lone pair, as Pb, Bi and Sn can, r²SCAN can greatly overstate the polar distortion, as it did in PbTiO₃ and Sn₂P₂S₆.", "The values leave out spin–orbit coupling.", "The remaining notes are on the crystal's structure and ground state.", "r²SCAN+rVV10 puts Cu's and Ag's filled d levels too high, so such a compound's gap is typically 0.6 to 1.1 eV too narrow, and can close."], "caution": "Some of these results are doubtful; see the notes after them.", "structure": {"cell": {"a": 12.493, "b": 7.324, "c": 6.826}, "sites": [["Ag", "8b", 0.1465, 0.1598, 0], ["Sn", "4a", 0, 0.3315, 0.4779], ["Se", "8b", 0.1699, 0.178, 0.3801], ["S", "4a", 0, 0.3517, 0.8466]], "relaxed_in": "r²SCAN+rVV10", "starting_structure": "a calculated one from the Alexandria database"}, "values": {"powder_d_pm_per_V": null, "largest_d_with_pump_and_harmonic_polarised_alike_pm_per_V": null}, "ground_state": {"method": "r²SCAN+rVV10", "program": "dft", "energy_above_hull_meV_per_atom": 39, "magnetic_order": "none"}, "notes_on_the_results": {"notes": ["This run failed a check, so its figures are only in these notes, as calculated, and aren't given as values. In r²SCAN+rVV10 the gap is only 0.23 eV, under our limit of 0.3 eV, below which a response of third order may be far off. In r²SCAN+rVV10 the least direct gap is only 0.32 eV, under our limit of 0.7 eV, below which a response of third order depends strongly on the gap, and may not be converged.", "d = χ⁽²⁾/2 in pm/V, with x, y and z along a, b and c: d₃₃ = +171, d₃₁ = −72.0, d₃₂ = −50.0, and symmetry gives the rest.", "Kurtz and Perry's root mean square over orientations, as for a powder, is 79.9 pm/V. With the pump and its harmonic polarised alike, d reaches 171 pm/V, along c.", "The electrons' refractive index at low frequency is 2.947 for light polarised along a, 3.061 along b and 3.186 along c. Miller's ratio, the powder's d over the cube of the mean susceptibility of 8.40, is 0.135 pm/V. The run bounds its own numerical error at 2.85 pm/V in an entry of d."]}, "run_times": {"this_property": ["r²SCAN DFPT Raman tensors and χ⁽²⁾ with their ground state (12 atoms, 4×4×4 k-mesh, 392-point k-mesh for the density and further k-points of its own for the field's response): 22 min on 16 vCPUs (AMD EPYC)."]}}